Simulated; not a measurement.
{"formula": "ScCu", "space_group": "Pm-3m", "property": "plasma frequency and Fermi velocity", "method": {"name": "r²SCAN", "program": "The DFT code and BoltzTraP2 26.3.1", "known_error": "In our tests on 28 metals, its plasma frequencies missed the measured ones by 13% in the median and were mostly too high, most of all in the magnets Fe and FeSn, at 1.7 and 2.6 times the measured."}, "notes": ["BoltzTraP2 interpolated the bands from 204 irreducible k-points. The sums over the Fermi surface are at 300 K, without spin–orbit coupling. The plasma frequency is Drude's, unscreened. All electrons are taken to have one mean free path λ, which isn't calculated. Correlations that make electrons heavier are left out."], "caution": "The crystal's structure or ground state is in some doubt; see the notes after the results.", "structure": {"cell": {"a": 3.236}, "sites": [["Sc", "1a", 0, 0, 0], ["Cu", "1b", 0.5, 0.5, 0.5]], "relaxed_in": "r²SCAN", "starting_structure": "a measured one from the Crystallography Open Database"}, "values": {"plasma_frequency_eV": 5.6, "rms_fermi_velocity_1e5_m_per_s": 5.73, "resistivity_times_mean_free_path_1e-16_ohm_m2": 9.27}, "ground_state": {"method": "r²SCAN", "program": "dft", "energy_above_hull_meV_per_atom": 0, "magnetic_order": "none"}, "notes_on_the_results": {"notes": ["The remaining notes are on the crystal's structure and ground state.", "Learned potentials relaxed some other structures of this formula and put them higher, and DFT didn't calculate them, so one may still be lower."]}, "run_times": {"this_property": ["r²SCAN single point with band energies, 3 runs (2 atoms, 1,372 k-points): from 2 s (bands at 91 k-points) to 5 s (bands at 204 k-points) on 4 vCPUs (AMD EPYC), summing to 9 s.", "BoltzTraP2, band interpolation and Boltzmann transport, 2 runs (2 atoms, 2 bands): 6 s (91 irreducible k-points) and 7 s (204 irreducible k-points) on 4 vCPUs (Intel Xeon).", "Together these used 88 vCPU-seconds."]}}